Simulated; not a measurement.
{"formula": "C14H10Br2CoN2S2", "space_group": "P2/c", "property": "refractive index and optical absorption", "method": {"name": "r²SCAN+rVV10 by independent particles, moved to HSE06's gap, without excitons, local fields, phonons or spin–orbit coupling", "program": "dft", "known_error": "We have no test on magnets, and in our tests on 54 other crystals with direct gaps over 1.2 eV, it missed the refractive index measured below the gap by 3% on average."}, "notes": ["The onsets share the error of HSE06's gap. In our tests on 44 magnetic insulators of 3d metals, HSE06 missed the measured gap, mostly an edge of absorption, by 0.7 eV on average, and was usually too wide.", "The remaining notes are on the crystal's structure and ground state.", "Without a U, the gap in r²SCAN+rVV10 of a compound with moments on an open d shell can be several times too narrow.", "r²SCAN+rVV10 can choose the wrong magnetic order, or give one to a crystal that really has none."], "caution": "Some of these results are doubtful; see the notes after them.", "structure": {"cell": {"a": 7.593, "b": 6.947, "c": 15.485, "beta": 113.23}, "sites": [["N", "4g", 0.0936, 0.031, 0.362], ["H", "4g", 0.0672, 0.2213, 0.6949], ["H", "4g", 0.266, 0.382, 0.4181], ["H", "4g", 0.4274, 0.1301, 0.1644], ["H", "4g", 0.4237, 0.1957, 0.7975], ["H", "4g", 0.4893, 0.4499, 0.584], ["Co", "2e", 0, 0.2061, 0.25], ["C", "4g", 0.0354, 0.1458, 0.865], ["C", "4g", 0.2213, 0.09, 0.45], ["C", "4g", 0.262, 0.0522, 0.0199], ["C", "4g", 0.3027, 0.2726, 0.4722], ["C", "4g", 0.3923, 0.018, 0.1116], ["C", "4g", 0.4271, 0.3083, 0.5637], ["C", "4g", 0.4743, 0.1634, 0.6321], ["S", "4g", 0.1293, 0.2572, 0.972], ["Br", "4g", 0.2248, 0.4084, 0.2232]], "relaxed_in": "r²SCAN+rVV10", "starting_structure": "a measured one from the Crystallography Open Database"}, "values": {"refractive_index_at_long_wavelengths": 1.84, "electronic_permittivity": 3.37, "refractive_index_at_589_nm": 1.88, "refractive_index_at_589_nm_by_polarisation": {"at 15° from a": 1.69, "at 38° from c": 1.96, "along b": 1.97}, "birefringence_at_long_wavelengths": 0.258, "birefringence_at_589_nm": 0.279, "abbe_number": 28, "onset_of_direct_absorption_at_1_per_μm_eV": 3.91, "onset_above_band_gap_eV": 0.01, "onset_of_direct_absorption_at_10_per_μm_eV": 4.91, "direct_absorption_at_589_nm_per_μm": 0, "efficiency_of_an_ideal_solar_cell_0.5_μm_thick_by_direct_absorption_percent": 0.1}, "ground_state": {"method": "r²SCAN+rVV10", "program": "dft", "energy_above_hull_meV_per_atom": 250, "magnetic_order": "antiferromagnetic"}, "notes_on_the_results": {"notes": ["Every transition is moved up by 1.99 eV, which makes the least direct gap 3.91 eV, as in HSE06. That is also its band gap, to within 0.02 eV.", "The transition across r²SCAN+rVV10's least direct gap is weak: its Kane energy 2|p|²/m is 0.04 eV, as a mean over polarisations. That is summed over the 2 transitions within about 0.03 eV of the lowest. The first transition at that point whose mean Kane energy is 1 eV or more lies 1.93 eV higher.", "Some polarisation reaches 1 per μm at 3.91 eV, and at 4.71 eV all of them do, a spread of 0.80 eV. The first polarisation lies along c and the last along b, 90° apart. In between, the strongest absorption falls back to 0.00 per μm, at 4.30 eV.", "Up to 11 eV, the mean ε₂, smoothed by 0.1 eV, has peaks of 1.0 at 5.0 eV, 5.3 at 6.3 eV, 4.4 at 7.3 eV and 2.0 at 8.9 eV.", "The shift exceeds the gap that it corrects, so the strength of the absorption near the edge is uncertain. Where that absorption is strong, the index is uncertain too, even at long wavelengths. In a magnet one shift for all transitions is crude, and those within an ion's own shell, which colour many such crystals, are missing."]}, "run_times": {"this_property": ["HSE06 single point with band energies (124 atoms, 4 k-points, bands at 3 k-points, spin-polarised): 3.7 min on 32 vCPUs (Intel Xeon).", "r²SCAN+rVV10 single point with independent-particle optics (124 atoms, 32 k-points, 593 bands, k·p interpolation between the k-points, spin-polarised): 12 min on 16 vCPUs (Intel Xeon).", "r²SCAN+rVV10 single point with independent-particle optics (124 atoms, 32 k-points, 1 k-point for the optics, 187 empty bands, spin-polarised): 12 min on 16 vCPUs (Intel Xeon).", "Together these used 8.2 vCPU-hours."]}}